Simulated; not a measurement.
{"film": "amorphous InGaZnO₄", "defect": "an oxygen vacancy", "series": "Oxygen vacancies in amorphous InGaZnO₄, from site to site", "method": "Plane-wave PAW DFT in our DFT code, at the one k-point (¼, ¼, ¼) and at the film's own fixed lattice. r²SCAN found the structures, with the middle of a smooth cutoff at 330 eV in the searches and then at 540 eV. HSE06, DD-PBE0 and HISS are single points at those structures, at 510 eV. DD-PBE0 has 1/ε∞ = 0.276 of exact exchange, by the film's calculated ε∞, and HISS is a double range-separated hybrid. An even number of electrons was relaxed without spin, and then tested for a lower magnetic state in r²SCAN, but in the hybrids only at saddles with a narrow gap. \"HSE06, relaxed\" is no single point, but has each structure converged again in HSE06. At each charge DFT relaxed starting structures about the site, and for a full shell that stayed there a learned potential proposed more. The lowest form at the site was taken, which needn't be the lowest in the cell. Where hops were searched, it then settled, step by step, into any lower minimum that it reaches with its electrons kept, either over less than 0.2 eV or, if that minimum is no hop away, by a way no higher than its lowest hop. Values are for the settled form unless they say otherwise. A vacancy lies at that O site of the perfect film which is left over when all O are matched to those by the least movement, so it can move while trapped electrons stay on some of the same metals. An ionised one often settles at another site, and its main level then includes that move. Annealing, which wasn't done, would let an ionised one find lower sites and the glass close up further about it, and so raise its levels. A formation energy has the Fermi level at the conduction edge, counts O from ½O₂ and H from ½H₂ at rest, and has Kumagai and Oba's correction for a charge's images. A level (q/q′) is the Fermi level at which those charges tie. Levels are counted from the same method's conduction edge in the perfect cell, with its atoms at rest, so a negative one is in the gap and a positive one in the band. That edge is at Γ, from a 2×2×2 mesh. Electrons that spread over more than a quarter of the atoms are the band's, and give no value. Atoms' shares and charges, lengths and harmonic wavenumbers are r²SCAN's. A free energy adds the ideal gas and three modes for each atom that comes or goes, and no other change in the film's vibrations or edges. To see whether the glass itself had relaxed, each full shell's form was undone, with any missing O put back in the best of up to 25 holes. A form one hop away wasn't, and may include such a gain. It's the end of one of the lowest few hops, and others may end lower. In, Ga and Zn count as bonded to O within 2.65, 2.35 and 2.5 Å, and to H within 2.45, 2.2 and 2.25. A bond to O is broken or made if it passes that by 0.15 Å on both sides. Coordinates are in Å from the O, the vacant site, the H or the middle of two H.", "film's_making": "The film is modelled by 8 cubic, periodic and stoichiometric cells of 168 atoms, with no surface and no hydrogen of their own. A learned potential cooled each from a melt, at 10 K/ps from 1,900 to 700 K, at no pressure. r²SCAN relaxed the cells to zero pressure, though a cube keeps a shear stress of about 1 GPa, and aged them: it put a vacancy (neutral, and +2) or a proton at each O, or a hydride beside each metal atom, relaxed, undid that and relaxed again, and kept any form that was over 0.04 eV lower with no O–O or metal–metal bond. A wider search can still find lower ones. A sputtered or ALD film isn't made so, and its structure may differ.", "known_errors": "At 34 sites r²SCAN's search was repeated with twice the effort and another seed. Of their 60 forms, 49 kept their energy within 0.05 eV. Seven came out lower, by up to 0.4 eV (about 30% of r²SCAN's gap), and four higher, by up to 0.75. Forms in five compositions were relaxed again in cells eight times as large, in r²SCAN at the lower cutoff and with no new search. Some bare vacancies then gave their electrons to the band, and fell by 0.4 to 1.5 eV (30% of r²SCAN's gap or more), so the small cell can hold forms that a film wouldn't. They were all three neutral ones whose filled level lay within 0.3 eV of the conduction edge, three of 13 from there to 0.7, and seven of nine at +1 within 0.6, but none of 13 deeper forms. With electrons kept at the defect, 39 levels moved by 0.05 eV (root mean square; 4% of that gap), and 81 formation energies by 0.06, but 20 others, in which more than five atoms move over 0.5 Å, by 0.18 (15%). At the same structures, 16 r²SCAN levels differed in VASP by 0.04 eV, and 40 formation energies by 0.07 (root mean squares; 3 and 5% of the gap). From each method's conduction edge, 29 levels lay on average 0.57 eV higher in r²SCAN than in the RPA with G₀W₀'s edge, and 0.40 higher in HSE06 (19 and 14% of G₀W₀'s gap). DD-PBE0's and HISS's differed from the RPA's by 2 and 5% of it (root mean squares), though their gaps are 17% wider. Where the ionised vacancy barely stays at its site, how far it settles depends on the search. ", "lab_check": "We found no measured thermodynamic level or formation energy of this defect in an amorphous film, so those and their trends with composition are unchecked. In crystalline ZnO, each method makes the vacancy deep, with no stable +1 charge, as is observed. Its filled level's depth there was 32% (1.0 eV) less than its absorption peak's energy in HSE06, which misses our bar of 0.8 eV, and 9 to 11% less in DD-PBE0 and HISS. With no bar set, 53 neutral vacancies' filled levels in amorphous InGaZnO₄ were compared with the mean optical depths of states in two sorts of transistor, which were put down to vacancies only by comparison with DFT. On average HSE06's were 17 and 31% too shallow, DD-PBE0's 36 and 13% too deep, and HISS's within 15%. HSE06's gap of amorphous InGaZnO₄ is 21% under measured ones, and DD-PBE0's and HISS's are 8 to 9% over.", "cell": {"atoms": "In24 Ga24 Zn24 O96", "side_Å": 12.75, "film's_density_g/cm³": 5.84}, "site": "cell 6, site 131 (InGaZn2), an O that was chosen at random, apart from its cell's others", "that_O_in_the_perfect_film": {"its_metals_(and_how_many_O_each_has)": "Ga at 1.86 Å (5 O), Zn at 1.97 Å (4 O), Zn at 2.14 Å (5 O), In at 2.20 Å (5 O)", "Bader_charge_e": -1.31, "electron's_potential_energy_over_the_mean_at_O_eV": -0.03, "atoms_within_3.5_Å_xyz": "O 0.00 0.00 0.00; Ga 0.14 1.39 -1.22; Zn -1.71 -0.90 0.41; Zn -0.07 1.31 1.69; In 1.89 -1.13 0.03; O -1.71 0.32 2.09; O 1.39 -1.23 2.09; O -0.02 2.79 0.23; O -0.12 0.35 -2.88; O -2.51 -0.80 -1.42; O 1.79 -1.60 -1.94; O 1.82 1.80 -1.86; O 3.13 0.52 0.14; O -1.50 2.29 -1.67; Ga -1.25 -1.05 -2.80"}, "cell's_gap_eV": {"r²SCAN": 1.39, "HSE06": 2.47, "DD-PBE0": 3.43, "HISS": 3.43, "HSE06, relaxed": 2.52}, "calculated_static_permittivity_in_the_correction": 13.1, "charges": [{"charge": "+2", "starting_structures": "28, of which 4 went to another place or bonding", "film's_change": {"furthest_move": "O by 1.00 Å", "move_over_0.5_Å": "5 O, 1 In, 5 Zn and 1 Ga", "bonds_broken": "1 In–O, 1 Ga–O and 1 Zn–O", "bonds_made": "2 In–O, 1 Ga–O and 1 Zn–O"}, "atoms_within_3.5_Å_xyz": "O 0.13 1.84 0.47; Zn 0.18 0.55 1.82; Ga 0.24 1.59 -1.28; Zn -2.25 -1.03 0.42; O -1.67 -0.03 1.94; O 1.33 -1.21 1.85; O -0.11 0.33 -2.60; O 1.76 -1.50 -1.73; O -2.54 -0.73 -1.39; In 2.64 -1.39 0.11; Ga -1.21 -1.11 -2.68; O 1.93 1.91 -1.85; O -1.27 2.66 -1.71; Zn -2.82 1.23 -1.60", "formation_energy_eV": {"r²SCAN": 2.55, "HSE06": 2.71, "DD-PBE0": 3.52, "HISS": 3.56, "HSE06, relaxed": 2.73}, "of_which_the_images'_correction_in_r²SCAN_eV": 0.38, "a_lower_form_one_hop_away": {"hop": "the vacancy moves", "barrier_in_r²SCAN_eV": 0.49, "formation_energy_eV": {"r²SCAN": 2.34, "HSE06": 2.49, "DD-PBE0": 3.32, "HISS": 3.49, "HSE06, relaxed": 2.48}}}, {"charge": "+1", "starting_structures": "5, of which 3 gave electrons to the conduction band", "trapped_electrons": {"of_the_highest_filled_level": "Ga with 4 O has 21% (and gains 0.39 e), Zn with 3 O has 18% (and gains 0.26 e)", "closest_of_those_metals": "Ga–Zn at 2.71 Å, against 2.93 in the perfect film"}, "film's_change": {"furthest_move": "Zn by 0.82 Å", "move_over_0.5_Å": "1 Zn, 1 In and 1 O", "bonds_broken": "1 Zn–O", "bonds_made": "1 In–O and 1 Zn–O"}, "trapped_electrons'_Kohn–Sham_level_eV": {"r²SCAN": -0.64, "HSE06": -1.24, "DD-PBE0": -2.11, "HISS": -1.88}, "formation_energy_eV": {"r²SCAN": 4.22, "HSE06": 4.33, "DD-PBE0": 4.81, "HISS": 5.2}, "of_which_the_images'_correction_in_r²SCAN_eV": 0.12}, {"charge": "0", "starting_structures": "35, of which 10 gave electrons to the conduction band", "trapped_electrons": {"of_the_highest_filled_level": "Ga with 3 O has 23% (and gains 0.74 e), Zn with 3 O has 21% (and gains 0.47 e)", "closest_of_those_metals": "Ga–Zn at 2.38 Å, against 2.93 in the perfect film"}, "film's_change": {"furthest_move": "O by 1.14 Å", "move_over_0.5_Å": "2 O, 1 Zn, 2 In and 1 Ga", "bonds_broken": "2 In–O, 1 Ga–O and 1 Zn–O", "bonds_made": "3 In–O, 1 Ga–O and 1 Zn–O"}, "atoms_within_3.5_Å_xyz": "Zn 0.34 0.61 1.34; Ga 0.34 1.80 -0.72; Zn -1.99 -1.15 0.36; O -1.56 0.03 1.86; O 1.34 -1.15 1.87; O 1.53 -1.47 -1.77; In 2.57 -1.42 0.00; O -2.42 -0.87 -1.44; O 1.81 1.73 -1.91; O -1.42 2.37 -1.52; O -0.26 0.42 -3.16; O 3.20 0.54 0.16; Ga -1.21 -1.08 -2.90; Zn -2.89 1.06 -1.48; O 1.58 1.40 2.74", "trapped_electrons'_Kohn–Sham_level_eV": {"r²SCAN": -0.84, "HSE06": -1.48, "DD-PBE0": -2.34, "HISS": -2.08, "HSE06, relaxed": -1.49}, "formation_energy_eV": {"r²SCAN": 3.88, "HSE06": 3.8, "DD-PBE0": 3.87, "HISS": 4.27, "HSE06, relaxed": 3.79}}], "level_(+2/0)_from_the_conduction_edge_eV": {"r²SCAN": 0.67, "HSE06": 0.54, "DD-PBE0": 0.18, "HISS": 0.35, "HSE06, relaxed": 0.53}, "that_level_with_the_lower_forms_one_hop_away_eV": {"r²SCAN": 0.77, "HSE06": 0.66, "DD-PBE0": 0.27, "HISS": 0.39, "HSE06, relaxed": 0.66}, "stable_charge_at_the_conduction_edge,_before_any_hop": {"r²SCAN": "+2", "HSE06": "+2", "DD-PBE0": "+2", "HISS": "+2", "HSE06, relaxed": "+2"}, "those_methods_agree_on_it": true, "levels_with_every_charge_at_the_chosen_site_eV": {"(+2/+1)": {"r²SCAN": 1.67, "HSE06": 1.62, "DD-PBE0": 1.29, "HISS": 1.63}, "(+1/0)": {"r²SCAN": -0.34, "HSE06": -0.53, "DD-PBE0": -0.94, "HISS": -0.93}}, "correlation_energy_U_there,_the_second_electron's_level_less_the_first's_eV": {"r²SCAN": -2.01, "HSE06": -2.16, "DD-PBE0": -2.23, "HISS": -2.57}, "notes": ["At charge +1, in relaxed HSE06, the electrons lie in the conduction band, so there is no value.", "At charge +1, the program warns of gap_may_close in relaxed HSE06.", "At charge +1, relaxing in HSE06 led to another structure, with a move of 1.3 Å, so that has no value."], "note_on_the_runs": "A run of rough relaxations has up to four, with the time of all and the steps of the longest.", "run_times": ["rough r²SCAN relaxations of a search, in our DFT code, 10 runs (167 to 168 atoms): 53 to 463 s each on 4 vCPUs (AMD EPYC, Intel Xeon).", "relaxations with a learned potential, and not DFT, 2 runs (167 atoms): 5 to 9 s each on one shared H100.", "rough r²SCAN relaxations of a search, in our DFT code, 26 runs (167 to 168 atoms): 66 to 751 s each on 8 vCPUs (AMD EPYC, Intel Xeon).", "r²SCAN relaxation and single point, in our DFT code, 3 runs (167 atoms): 203 to 494 s each on 8 vCPUs (AMD EPYC).", "single points in HSE06, DD-PBE0, HISS, with the search for lower states, in our DFT code, 2 runs (167 to 168 atoms): 39 to 42 s each on one H200.", "HSE06 relaxation and single point, in our DFT code, 4 runs (167 to 168 atoms): 20 to 62 s each on one H200.", "single points in HSE06, DD-PBE0, HISS, with the search for lower states, in our DFT code, 2 runs (167 atoms): 68 to 145 s each on one H100.", "the molecule O₂ in each method, in our DFT code (2 atoms): 231 s on 8 vCPUs (AMD EPYC).", "r²SCAN force constants by finite differences, in our DFT code (168 atoms): 188 s on 8 vCPUs (AMD EPYC).", "r²SCAN relaxation and single point, in our DFT code (168 atoms): 17 s on one H100.", "single points in r²SCAN, HSE06, DD-PBE0, HISS, with the search for lower states, in our DFT code (168 atoms): 146 s on one H100.", "single points in HSE06, with the search for lower states, in our DFT code (168 atoms): 40 s on one H100."]}